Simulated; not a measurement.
{"formula": "TlBa2O3Br", "space_group": "P4/nmm", "property": "relaxed structure and formation energy", "method": {"name": "r²SCAN", "program": "our DFT code", "known_error": "On oxides and halides in our tests, it missed measured formation enthalpies by 0.07 eV per atom and volumes by 1% on average. Its competing phases and elements may have used any of our builds. Put on one zero, their energies agreed within 0.13 meV per atom in nine of ten, but about one magnetic run in fifty ended in another state."}, "notes": ["A learned potential took the relaxation's first steps, and DFT finished it. No distortion of lower symmetry was looked for, except any that an order of spins or orbitals brings, so the crystal may be unstable against one.", "The values with spin–orbit coupling rest on a further run, with no atom moved. All the others leave it out. In our tests on six compounds, our DFT code and VASP differed by 0.01 eV per atom on average in the coupling's effect on the formation energy.", "The hull is built from a list of measured and predicted phases of these elements, in the same method. Most of those were relaxed by a learned potential and then loosely by DFT, which in a few left the potential's cell as it was.", "Without spin–orbit coupling, which lowers free atoms of Tl, Pb, Bi and Po, the cohesive energy is too high.", "A label such as Ba1 counts that element's sites, in the structure's order."], "caution": "Some of these results are doubtful; see the notes after them.", "values": {"formation_energy_eV_per_atom": -2.121, "energy_above_hull_meV_per_atom": 17, "cohesive_energy_eV_per_atom": 4.41, "band_gap_eV": 0.42, "gap_is_direct": false, "least_direct_gap_eV": 1.42, "density_g_per_cm3": 6.8, "volume_Å3_per_atom": 21.16, "magnetic_order": "none", "formation_energy_with_spin_orbit_eV_per_atom": -2.11, "band_gap_with_spin_orbit_eV": 0.39, "least_direct_gap_with_spin_orbit_eV": 1.4, "dimensions_of_bonding": 3, "is_polar": false, "nearest_neighbours_Å": {"Tl–O": 2.18, "Ba–O": 2.48, "Ba–Br": 3.35}, "neighbours": {"Tl": "5 O (1 at 2.18 and 4 at 2.22 Å) and 1 Br at 3.36 Å [TlO₅ square pyramid]", "Ba1": "4 O at 2.76 Å and 5 Br (4 at 3.35 and 1 at 3.62 Å)", "Ba2": "9 O (1 at 2.48, 4 at 3.07 and 4 at 3.12 Å)", "Br": "5 Ba (4 at 3.35 and 1 at 3.62 Å) and 1 Tl at 3.36 Å", "O1": "1 Tl at 2.18 Å and 5 Ba (1 at 2.48 and 4 at 3.12 Å)", "O2": "2 Tl at 2.22 Å (160° apart) and 4 Ba (2 at 2.76 and 2 at 3.07 Å)"}, "shortest_distances_of_other_pairs_Å": {"Tl–Ba": 3.56, "Ba–Ba": 3.84}, "lowest_mixture_of_other_formulas": [{"formula": "Tl2Ba2O5", "space_group": "Pnma", "share_of_atoms": 0.643, "formation_energy_eV_per_atom": -1.769, "structure_is_from": "the Materials Project"}, {"formula": "Ba2OBr2", "space_group": "Ibam", "share_of_atoms": 0.357, "formation_energy_eV_per_atom": -2.729, "structure_is_from": "the Materials Project"}], "energy_above_that_mixture_meV_per_atom": -9}, "structure": {"origin_choice": 2, "cell": {"a": 4.375, "c": 15.481}, "sites": [["Tl", "2c", 0.25, 0.25, 0.2074], ["Ba", "2c", 0.25, 0.25, 0.6585], ["Ba", "2c", 0.25, 0.25, 0.9065], ["Br", "2c", 0.25, 0.25, 0.4244], ["O", "2c", 0.25, 0.25, 0.0668], ["O", "4f", 0.75, 0.25, 0.2323]], "relaxed_in": "r²SCAN", "before_relaxation": {"source": "a calculated one, made by putting other elements into a structure from the Materials Project or the Crystallography Open Database and relaxing it with the learned potential PET-OMat", "space_group": "P4/nmm", "origin_choice": 2, "cell": {"a": 4.416, "c": 15.791}, "sites": [["Tl", "2c", 0.25, 0.25, 0.2067], ["Ba", "2c", 0.25, 0.25, 0.6583], ["Ba", "2c", 0.25, 0.25, 0.9072], ["Br", "2c", 0.25, 0.25, 0.424], ["O", "2c", 0.25, 0.25, 0.0668], ["O", "4f", 0.75, 0.25, 0.2326]]}}, "notes_on_the_results": {"notes": ["With a gap as narrow as this crystal's, r²SCAN can put the wrong valley lowest, as it does in Ge.", "Through its 1 Br and 5 O, Tl shares faces with 8 Ba, and corners with 4 Tl (Tl–O–Tl 160°) and 2 Ba. Through its 5 Br and 4 O, Ba1 shares faces with 4 Tl and 5 Ba, edges with 4 Ba, and corners with 1 Tl and 8 Ba. Through its 9 O, Ba2 shares faces with 4 Tl and 5 Ba, edges with 4 Ba, and corners with 1 Tl and 8 Ba.", "The formation energy is relative to hcp Tl, bcc Ba, solid Br₂ and O₂ molecules.", "The crystal lies 17 meV per atom above another structure of this formula, one from our own calculations in space group P6_3/mmc. That structure has a formation energy of −2.138 eV per atom and 23.8 Å³ per atom, and is listed with 14 atoms in its primitive cell. On its own mesh of k-points, that structure's gap is 1.9 eV in r²SCAN.", "The relaxed crystal is itself among the listed phases, one built by analogy with a form of Ba₂InO₃Br.", "No moments survive from a start with parallel spins.", "The band gap is indirect, from A to Γ. The least direct gap lies at Γ.", "In r²SCAN, a gap as narrow as this crystal's is often half the real one, or less."]}, "run_times": {"relaxation_and_ground_state": ["The learned potential PET-MAD, first guess at the structure, which DFT may not use (14 atoms): 11 s on 4 vCPUs (AMD EPYC).", "Our DFT code, r²SCAN single point, 3 runs (14 atoms): from 10 s (36 k-points) to 17 s (144 k-points) on 4 vCPUs (Intel Xeon), summing to 42 s.", "Our DFT code, r²SCAN relaxation (14 atoms, 64 k-points, 6 steps): 24 s on 4 vCPUs (Intel Xeon).", "Our DFT code, r²SCAN single point with band energies (14 atoms, 72 k-points, bands at 62 k-points): 10 s on 16 vCPUs (Intel Xeon).", "Our DFT code, r²SCAN single point with band energies (14 atoms, 72 k-points, bands at 9 k-points): 20 s on 4 vCPUs (Intel Xeon).", "Our DFT code, r²SCAN+SOC single point with band energies (14 atoms, 36 k-points, bands at 10 k-points): 15 s on 16 vCPUs (Intel Xeon).", "Together these used 13 vCPU-minutes."]}}